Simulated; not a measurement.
{"formula": "Rb2Ca2BiAs", "space_group": "P4mm", "property": "band gap", "method": {"name": "HSE06, without phonons or spin–orbit coupling, but for the values that name the coupling", "program": "dft", "known_error": "In our tests on 56 compounds of Tl, Pb or Bi, HSE06 without spin–orbit coupling missed the measured gap by 0.5 eV on average, and was usually too wide."}, "notes": ["The change that spin–orbit coupling makes to the gap is from HSE06 made self-consistent with it.", "In our tests on 16 gaps under 4 eV, HSE06 with the coupling was 0.2 eV narrower than measured on average, and it can be 1 eV narrower in an ionic crystal."], "values": {"band_gap_eV": 1.66, "gap_type": "indirect, but nearly direct", "valence_top_at": "Z", "conduction_bottom_at": "Γ", "least_direct_gap_eV": 1.68, "least_direct_gap_at": "Γ", "band_gap_with_spin_orbit_eV": 1.2, "least_direct_gap_with_spin_orbit_eV": 1.21}, "structure": {"cell": {"a": 5.258, "c": 8.273}, "sites": [["Rb", "1a", 0, 0, 0], ["Rb", "1b", 0.5, 0.5, 0.2625], ["Ca", "2c", 0.5, 0, 0.6516], ["Bi", "1a", 0, 0, 0.4351], ["As", "1b", 0.5, 0.5, 0.8214]], "relaxed_in": "r²SCAN+rVV10", "starting_structure": "a calculated one from the Open Quantum Materials Database"}, "ground_state": {"method": "r²SCAN+rVV10", "program": "dft", "energy_above_hull_meV_per_atom": 14, "band_gap_eV": 1.52, "band_gap_with_spin_orbit_eV": 1.1, "magnetic_order": "none"}, "run_times": {"this_property": ["HSE06 single point with band energies, 2 runs (6 atoms): 14 s (18 k-points, bands at 1 k-point) and 17 s (75 k-points, bands at 5 k-points) on 16 vCPUs (Intel Xeon).", "HSE06+SOC single point with band energies (6 atoms, 18 k-points, bands at 1 k-point): 26 s on 16 vCPUs (Intel Xeon).", "Together these used 15 vCPU-minutes."]}}